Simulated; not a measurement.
{"material": "amorphous Hf₄₈Y₃₃Si₁₉ oxide", "nominal_atomic_percent": {"Hf": 16.93, "O": 64.73, "Si": 6.7, "Y": 11.64}, "how_its_cells_were_made": "The learned potential PET-MAD-S 1.6 cooled 6 melts of about 100 atoms (starting temperature 4300 to 4500 K) at 95 to 99 K/ps, with its pressure corrected to DFT's, to 45% of their starting temperature, and then to 300 K in a few ps. VASP, in r²SCAN+rVV10 without spin, then relaxed each glass's atoms and volume at 0 K. Springs kept the hot anions from pairing. So fast a quench leaves more disorder than a real glass has, and the composition may really crystallise or unmix.", "cell": "Number 3 of 6. One cell's values scatter about the glass's.", "atoms_in_the_cell": {"Hf": 17, "O": 64, "Si": 6, "Y": 12}, "structure": {"method": "A learned potential's quench, last relaxed in r²SCAN+rVV10 by our DFT code.", "cubic_cell_side_angstrom": 10.866, "positions_angstrom": {"Hf": [[3.38, 10.16, 1.8], [0.38, 10.28, 2.99], [8.11, 4.21, 3.29], [2.88, 2.02, 4.43], [7.3, 8.29, 5.79], [0.46, 4.8, 5.44], [10.02, 7.25, 3.71], [2.65, 4.39, 2.18], [6.17, 5.02, 0.82], [1.62, 3.81, 8.26], [6.65, 7.83, 2.58], [9.55, 8.87, 0.27], [2.17, 0.66, 7.36], [0.28, 0.78, 10.52], [6.5, 9.95, 0.31], [8.34, 5.0, 6.86], [5.07, 10.29, 8.25]], "O": [[3.21, 9.77, 7.67], [8.9, 0.15, 3.5], [7.91, 9.08, 9.92], [0.87, 6.38, 4.25], [0.62, 1.36, 3.56], [4.15, 4.98, 0.93], [9.64, 5.98, 5.59], [8.58, 6.16, 8.41], [9.27, 2.48, 2.32], [8.17, 4.47, 0.3], [9.43, 1.66, 9.78], [3.22, 8.25, 1.41], [9.92, 0.16, 1.28], [3.73, 1.17, 9.03], [2.14, 2.59, 6.56], [6.88, 6.45, 6.49], [3.25, 2.49, 2.37], [6.65, 3.52, 2.16], [6.78, 10.07, 4.83], [8.31, 1.03, 6.07], [10.59, 8.49, 2.17], [7.29, 4.25, 5.11], [4.58, 2.94, 4.69], [3.58, 5.47, 3.58], [10.71, 9.22, 4.71], [9.98, 3.61, 4.25], [5.12, 4.37, 7.01], [1.6, 0.07, 1.12], [0.41, 4.68, 9.54], [5.46, 9.4, 1.98], [9.39, 5.7, 2.63], [0.21, 10.83, 6.91], [10.35, 3.83, 7.03], [6.2, 0.72, 9.53], [8.98, 9.03, 6.62], [9.98, 7.08, 10.63], [5.2, 9.06, 9.9], [5.15, 0.6, 6.63], [1.8, 7.32, 9.32], [3.32, 7.89, 5.33], [7.95, 9.04, 1.56], [6.06, 4.97, 9.48], [2.61, 0.32, 5.49], [7.35, 0.89, 1.23], [7.8, 3.16, 7.77], [10.77, 9.91, 9.87], [4.12, 0.37, 3.45], [5.43, 2.82, 10.79], [1.52, 3.64, 4.02], [0.64, 3.42, 1.7], [4.45, 6.59, 8.49], [1.58, 5.46, 7.03], [6.94, 1.7, 4.05], [0.56, 8.2, 7.04], [3.39, 4.27, 9.04], [6.29, 7.02, 0.57], [8.18, 7.86, 3.99], [2.17, 9.6, 3.36], [6.63, 5.78, 2.88], [5.66, 7.8, 4.38], [6.0, 8.85, 7.27], [4.6, 0.51, 0.61], [1.63, 5.93, 1.36], [1.04, 1.78, 8.83]], "Si": [[4.76, 4.96, 8.47], [10.55, 9.35, 6.35], [4.83, 1.48, 10.17], [8.72, 0.96, 2.07], [0.09, 2.85, 3.14], [7.77, 0.46, 4.68]], "Y": [[10.36, 5.1, 0.64], [9.7, 1.78, 7.55], [4.41, 9.82, 5.12], [5.33, 5.56, 4.91], [2.54, 7.38, 3.36], [6.17, 2.46, 6.16], [2.7, 7.59, 7.34], [7.59, 2.81, 9.95], [6.67, 7.31, 9.07], [5.39, 1.87, 2.41], [10.74, 6.72, 8.6], [3.19, 6.77, 10.75]]}}, "density": {"method": "The volume that VASP's r²SCAN+rVV10 gave after the learned potential's quench.", "known_error": "It was 4% from the measured density (root mean square) in 45 oxide glasses and dense films.", "g_per_cm3": 6.85}, "thermal_conductivity": {"method": "Calculated by the harmonic theory of Allen and Feldman, in r²SCAN+rVV10 without spin, by our plane-wave PAW DFT code. That relaxed the cell's atoms again at its volume, to 0.003 eV/Å, and found its force constants by perturbation theory, at 500 eV and Γ. They were interpolated to 4×4×4 wavevectors, with the long-ranged forces of the Born charges. A mode's diffusivity sums its couplings to the others by the heat flux, and we gave that sum's delta function a Gaussian's standard deviation of 1.1 meV, which is four spacings of the lower half of the modes. The modes have Bose–Einstein statistics, and the structure is frozen at every temperature. Anharmonicity, the long free paths of sound waves, any electrons' heat and a film's interfaces are left out.", "known_error": "It usually reads low, and it failed its check on films. For about 55 bulk oxide glasses at room temperature, it gave a median 0.8 of the measured value, and 0.65 to 1.1 for eight in ten. About a quarter of those were measured as diffusivities, which we multiplied by our own heat capacities. For 19 oxide and nitride films the median was 0.8 too, but that range was 0.5 to 1.6, and it predicted the changes between one laboratory's films no better than assuming none. In–Zn and In–Ga–Zn oxides read 0.45 to 0.75, and no oxide of Hf or Zr could be checked. Other temperatures are nearly unchecked, and the cold values can be much lower still, as Si₃N₄'s was at 100 K.", "at_300_k_w_per_m_k": 0.779, "along_x_y_and_z_at_300_k_w_per_m_k": [0.755, 0.803, 0.778], "by_temperature_w_per_m_k": {"100 K": 0.404, "150 K": 0.551, "200 K": 0.654, "250 K": 0.727, "300 K": 0.779, "400 K": 0.843, "500 K": 0.878, "600 K": 0.899}}, "dielectric_response": {"method": "Perturbation theory in r²SCAN+rVV10 by our DFT code, on a shifted 2×2×2 mesh, with the ions' part from the harmonic modes at Γ. One soft mode can dominate that part in a cell.", "known_error": "These weren't themselves checked against measurements. In 356 oxide cells both constants were a median 2% above those of a method in VASP, whose static constant erred by about 25% against measured oxides. That one was 1.6 to 1.8 times too high for five of nine films with much La or Zr, and only 0.4 to 0.6 of the four highest measured constants, those of Nb₂O₅, SrTa₂O₆, LaLuO₃ and a bismuth borate.", "electronic_dielectric_constant": 3.82, "static_dielectric_constant": 16.5, "mean_born_charges_e": {"Hf": 4.77, "O": -2.32, "Si": 3.45, "Y": 3.88}}, "run_times": ["r²SCAN+rVV10 relaxation, perturbation theory with a field and Allen–Feldman sums in our DFT code (99 atoms): 666 s on 16 vCPUs (AMD EPYC)."]}